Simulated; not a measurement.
{"formula": "CsMnUS4", "space_group": "P2_1/m", "property": "magnetic ground state among collinear orders", "method": {"name": "r²SCAN+rVV10", "program": "dft", "known_error": "On compounds of Ce, Yb and the actinides in our tests, it told rightly whether a magnet has a net moment or is an antiferromagnet in 29 of 41, and gave moments to 30 of 43 that have no magnetic order. Its competing phases and elements may have used any of our builds. Put on one zero, their energies agreed within 0.13 meV per atom in nine of ten, but about one magnetic run in fifty ended in another state."}, "notes": ["The moments are spins alone, and a site's is that within a sphere whose radius is about 0.4 of its atom's shortest bond.", "A label such as S1 counts that element's sites, in the structure's order.", "The values with spin–orbit coupling rest on a further run, with no atom moved and the spins started along c. All the others leave it out. A small change in an actinide's spin doesn't show that the coupling matters little.", "The polarisation is averaged over about 0.1 eV.", "A partly filled 5f shell has several states in r²SCAN, and a calculation can end in one that is up to 0.1 eV per atom above the lowest, with another gap and another ranking of the magnetic orders.", "The moments on uranium are the spins alone, without the orbital moment, which opposes the spin and is usually as large or larger. The real moments on uranium, and their order, may be quite different, or they may vanish.", "Without a U, r²SCAN+rVV10 can turn an insulating sulfide or selenide with moments into a metal, as r²SCAN did GaV₄S₈ in our tests, though most such metals had no gap in HSE06 either.", "r²SCAN+rVV10 can give a metal moments that are too large, or that the real one lacks, and can choose the wrong order."], "caution": "Some of these results are doubtful; see the notes after them.", "values": {"magnetic_order": "ferromagnetic", "kind_of_order_is_decided_in_this_method": false, "net_moment_μB_per_formula_unit": 6.0, "magnetisation_T": 0.38, "site_moments_μB": {"Mn": 3.56, "U": 1.87, "S1": -0.04, "S2": -0.03, "S3": -0.07}, "spin_polarisation_at_fermi_level_percent": 100, "whole_band_gap_of_the_insulating_spin_eV": 2.23, "with_spin_orbit": {"sizes_of_spin_moments_μB": {"Mn": 3.56, "U": 1.73}, "net_spin_moment_μB_per_formula_unit": 5.9}, "without_it_on_the_same_k_points": {"sizes_of_spin_moments_μB": {"Mn": 3.56, "U": 1.87}, "net_spin_moment_μB_per_formula_unit": 6.0}, "list_of_orders": [{"order": "parallel spins", "energy_meV_per_magnetic_atom": 0}, {"order": "spins opposed in none of the Mn–U pairs at 3.32 Å, none at 3.48 Å, none at 3.77 Å, none of the U–U pairs at 6.36 Å and all of the Mn–Mn pairs at 6.79 Å", "energy_meV_per_magnetic_atom": 0.1}, {"order": "spins opposed in none of the Mn–U pairs at 3.32 Å, none at 3.48 Å, half at 3.77 Å, all of the U–U pairs at 6.36 Å and half of the Mn–Mn pairs at 6.79 Å", "energy_meV_per_magnetic_atom": 39}, {"order": "spins opposed in all of the Mn–U pairs at 3.32 Å, none at 3.48 Å, none at 3.77 Å, none of the U–U pairs at 6.36 Å and none of the Mn–Mn pairs at 6.79 Å", "energy_meV_per_magnetic_atom": 100}, {"order": "Mn opposed to U (spins opposed in all of the Mn–U pairs at 3.32 Å, all at 3.48 Å, all at 3.77 Å, none of the U–U pairs at 6.36 Å and none of the Mn–Mn pairs at 6.79 Å) (1.4 μB on U)", "energy_meV_per_magnetic_atom": 125}]}, "structure": {"cell": {"a": 6.493, "b": 6.364, "c": 9.442, "beta": 109.63}, "sites": [["Cs", "2e", 0.251, 0.25, 0.4466], ["Mn", "2e", 0.7202, 0.25, 0.8345], ["U", "2e", 0.2621, 0.25, 0.9481], ["S", "2e", 0.9359, 0.25, 0.6887], ["S", "2e", 0.9515, 0.25, 0.0758], ["S", "4f", 0.4733, 0.5118, 0.8086]], "relaxed_in": "r²SCAN+rVV10", "starting_structure": "a calculated one from the Alexandria database"}, "ground_state": {"method": "r²SCAN+rVV10", "program": "dft", "energy_above_hull_meV_per_atom": 51}, "notes_on_the_results": {"notes": ["By their coarse meshes of k-points, the list's energies can be several meV off.", "The magnetic order is undecided, since the lowest states are too close to rank with confidence. One of them has opposed spins and no net moment, and the values are for another.", "This is the lowest state found from 20 collinear starts. The list's distances and energies, per Mn or U atom, are from rougher runs with fewer k-points, on the structure relaxed from parallel spins. With the full k-points, and relaxed only where that promised a gain, the best other state lies 0.1 meV per Mn or U atom higher. The list leaves out further states, from +49 up.", "It is a half-metal, with its gap in the minority spin. r²SCAN puts the filled 5f levels of uranium too high and the empty ones too low, which can close a gap, and then makes its magnetic order and spin polarisation unreliable.", "Spin–orbit coupling takes the ground state's density of states at the Fermi level from 0.33 to 0.43 per eV per atom."]}}